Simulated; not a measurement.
{"formula": "LiNb3O8", "space_group": "P2_1/c", "property": "electronic permittivity and Born charges", "method": {"name": "HSE06 perturbation theory, with the ions held, on the structure from r²SCAN", "program": "dft", "known_error": "In our tests of HSE06 on 19 crystals without moments, the electronic permittivity was typically 2% from the measured one, and at worst 35% too low."}, "notes": ["The indices and the reflectance, at normal incidence, hold well below the gap and above the vibrations, and the polarisability is by Clausius and Mossotti's relation. A single permittivity is a mean over directions, and the single index and the reflectance follow from the mean electronic permittivity. The principal indices are listed lowest first, and the birefringence is their spread.", "Tensors have x along a and y in the plane of a and b, and a Born tensor is that of the atom at its site's listed position, with a row for each direction of the field. An element's sites are numbered in the structure's order.", "The structure's stability wasn't tested in HSE06.", "The remaining notes are on the crystal's structure and ground state.", "In a wide-gap oxide of Ti, V, Nb, Ta, Mo or W, the gap in r²SCAN is typically 0 to 15% below the measured edge of absorption, by our tests."], "structure": {"cell": {"a": 7.492, "b": 5.025, "c": 15.326, "beta": 107.31}, "sites": [["Li", "4e", 0.2395, 0.2426, 0.0794], ["Nb", "4e", 0.0189, 0.7417, 0.1648], ["Nb", "4e", 0.2516, 0.7453, 0.4257], ["Nb", "4e", 0.4912, 0.2336, 0.3314], ["O", "4e", 0.0003, 0.0626, 0.0986], ["O", "4e", 0.085, 0.584, 0.7838], ["O", "4e", 0.1479, 0.0668, 0.451], ["O", "4e", 0.2364, 0.5975, 0.155], ["O", "4e", 0.2789, 0.0813, 0.8451], ["O", "4e", 0.3527, 0.6032, 0.5395], ["O", "4e", 0.4143, 0.068, 0.2177], ["O", "4e", 0.4612, 0.578, 0.8994]], "relaxed_in": "r²SCAN", "starting_structure": "a measured one from the Crystallography Open Database"}, "values": {"electronic_permittivity": 4.8, "refractive_index": 2.19, "principal_refractive_indices": [2.141, 2.196, 2.236], "birefringence": 0.094, "reflectance_below_the_gap": 0.139, "electronic_polarisability_Å3_per_formula_unit": 18.4, "electronic_permittivity_tensor": [[4.7, 0, -0.12], [0, 5.0, 0], [-0.12, 0, 4.7]], "born_charges_e": [{"site": "Li", "mean": 1.35, "tensor": [[1.27, -0.02, -0.17], [0.06, 1.32, -0.05], [-0.14, 0.04, 1.44]]}, {"site": "Nb1", "mean": 6.26, "tensor": [[6.07, -1.26, 1.05], [0.81, 7.0, 0.68], [-0.28, -0.27, 5.71]]}, {"site": "Nb2", "mean": 6.44, "tensor": [[6.04, -0.6, -0.27], [1.41, 7.24, 0.52], [0.73, -1.34, 6.03]]}, {"site": "Nb3", "mean": 7.36, "tensor": [[7.38, -0.03, -1.25], [0.23, 7.14, -0.06], [-0.97, -0.22, 7.57]]}, {"site": "O1", "mean": -2.55, "tensor": [[-2.25, 0.91, -0.52], [0.99, -3.66, 1.42], [-0.34, 1.18, -1.74]]}, {"site": "O2", "mean": -2.61, "tensor": [[-1.33, -0.55, -0.21], [-0.77, -2.95, 1.24], [0.14, 1.11, -3.55]]}, {"site": "O3", "mean": -2.46, "tensor": [[-1.94, 1.36, -0.44], [1.36, -3.41, 0.56], [-0.48, 0.58, -2.03]]}, {"site": "O4", "mean": -2.7, "tensor": [[-5.43, 0.63, 0.05], [0.44, -1.5, -0.2], [0.43, -0.15, -1.16]]}, {"site": "O5", "mean": -2.77, "tensor": [[-3.79, -1.3, 0.55], [-1.33, -3.11, 0.82], [0.46, 0.7, -1.41]]}, {"site": "O6", "mean": -2.75, "tensor": [[-1.25, 0.01, -0.38], [-0.16, -1.62, 0.27], [-0.85, 0.64, -5.37]]}, {"site": "O7", "mean": -2.79, "tensor": [[-1.64, 0.72, 0.54], [0.63, -3.18, -1.92], [0.59, -1.98, -3.55]]}, {"site": "O8", "mean": -2.78, "tensor": [[-3.14, 1.83, 1.06], [1.74, -3.28, -1.26], [0.71, -1.28, -1.94]]}]}, "ground_state": {"method": "r²SCAN", "program": "dft", "energy_above_hull_meV_per_atom": 0, "magnetic_order": "none"}, "notes_on_the_results": {"notes": ["The field's k-mesh was a little too coarse. So the response is corrected by two thirds of the change that r²SCAN shows from that mesh to a converged one, since HSE06's electronic permittivity changed by about that share in our tests. Uncorrected, its mean is 4.76."]}, "run_times": {"this_property": ["HSE06 single point (48 atoms, 6 k-points): 2.7 min on 16 vCPUs (AMD EPYC).", "HSE06 DFPT permittivity and Born charges with their ground state (48 atoms, 6 k-points): 14 min on 16 vCPUs (AMD EPYC).", "r²SCAN DFPT permittivity and Born charges with their ground state, 2 runs (48 atoms): 79 s (6 k-points) and 26 min (18 k-points, 6×6×6 k-mesh for the field's response in a reduced basis) on 16 vCPUs (AMD EPYC).", "Together these used 12 vCPU-hours."]}}